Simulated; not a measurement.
{"material": "amorphous Zr₇₂Ta₂₈ oxide", "nominal_atomic_percent": {"O": 68.15, "Ta": 8.92, "Zr": 22.93}, "how_its_cells_were_made": "The learned potential PET-MAD-S 1.6 cooled 6 melts of about 100 atoms (starting temperature 4000 to 4500 K) at 87 to 98 K/ps, with its pressure corrected to DFT's, to 45% of their starting temperature, and then to 300 K in a few ps. VASP, in r²SCAN+rVV10 without spin, then relaxed each glass's atoms and volume at 0 K. Springs kept the hot anions from pairing. So fast a quench leaves more disorder than a real glass has, and the composition may really crystallise or unmix.", "cell": "Number 1 of 6. One cell's values scatter about the glass's.", "atoms_in_the_cell": {"O": 66, "Ta": 8, "Zr": 23}, "structure": {"method": "A learned potential's quench, last relaxed in r²SCAN+rVV10 by our DFT code.", "cubic_cell_side_angstrom": 10.651, "positions_angstrom": {"O": [[9.52, 7.52, 7.35], [1.05, 3.29, 0.24], [6.15, 0.48, 8.34], [4.67, 7.05, 0.7], [2.68, 4.42, 5.7], [10.53, 1.0, 4.42], [4.84, 9.74, 10.56], [5.51, 0.5, 2.38], [8.88, 0.94, 6.72], [9.07, 4.03, 0.65], [7.38, 9.76, 5.75], [1.53, 6.65, 8.37], [2.7, 2.05, 5.16], [0.66, 8.65, 9.99], [9.62, 9.76, 8.41], [0.69, 3.77, 7.96], [7.25, 6.64, 6.44], [4.26, 2.51, 2.66], [7.59, 6.9, 2.59], [8.61, 9.86, 3.13], [0.61, 9.71, 6.25], [4.48, 1.97, 10.61], [9.75, 5.85, 9.64], [6.68, 3.24, 10.25], [3.01, 7.82, 5.76], [10.54, 0.9, 1.86], [0.41, 8.6, 2.63], [2.6, 0.5, 1.45], [4.17, 5.11, 3.28], [7.55, 1.37, 4.2], [7.34, 5.66, 0.4], [7.36, 2.97, 6.79], [2.79, 9.56, 8.84], [2.9, 0.09, 6.69], [2.44, 9.89, 4.2], [6.36, 5.06, 8.55], [5.39, 3.53, 5.21], [4.52, 2.53, 7.93], [5.23, 0.49, 5.36], [3.45, 7.69, 2.85], [4.09, 6.94, 8.57], [3.88, 4.32, 0.67], [4.95, 5.73, 6.53], [2.42, 1.44, 8.92], [6.27, 8.92, 2.03], [2.56, 8.77, 0.91], [9.27, 7.95, 4.79], [1.95, 3.39, 2.98], [0.77, 1.53, 6.93], [7.79, 4.97, 4.76], [9.08, 2.82, 9.14], [0.28, 0.59, 10.08], [9.85, 5.99, 3.11], [2.07, 6.11, 0.29], [4.98, 8.99, 4.14], [5.13, 8.94, 7.14], [0.81, 6.34, 5.29], [9.6, 3.27, 3.06], [8.14, 1.54, 1.42], [10.19, 4.09, 5.55], [6.63, 3.71, 2.49], [1.75, 6.02, 2.89], [8.91, 8.24, 0.82], [2.99, 4.47, 8.55], [7.28, 7.83, 9.31], [8.67, 4.84, 7.55]], "Ta": [[9.11, 1.43, 3.18], [9.18, 8.01, 2.82], [6.64, 4.7, 6.22], [4.13, 9.56, 5.72], [8.1, 4.53, 9.57], [3.41, 6.0, 1.78], [1.5, 0.54, 5.24], [3.83, 3.49, 4.22]], "Zr": [[6.1, 2.19, 1.43], [2.71, 7.78, 9.79], [6.61, 10.13, 3.8], [9.34, 6.11, 5.91], [2.91, 6.09, 6.9], [2.49, 2.77, 7.35], [0.99, 4.98, 9.54], [9.24, 9.43, 6.43], [1.09, 10.52, 8.34], [4.82, 3.82, 9.44], [9.59, 2.85, 7.08], [6.74, 7.59, 0.68], [4.26, 9.49, 1.84], [5.97, 7.24, 7.83], [4.33, 0.41, 9.14], [2.73, 2.51, 1.25], [1.79, 7.74, 4.03], [9.92, 2.17, 0.3], [9.48, 7.97, 9.38], [6.8, 1.03, 6.6], [0.57, 4.61, 3.86], [0.94, 9.96, 1.0], [8.15, 4.89, 2.34]]}}, "density": {"method": "The volume that VASP's r²SCAN+rVV10 gave after the learned potential's quench.", "known_error": "It was 4% from the measured density (root mean square) in 45 oxide glasses and dense films.", "g_per_cm3": 6.32}, "thermal_conductivity": {"method": "Calculated by the harmonic theory of Allen and Feldman, in r²SCAN+rVV10 without spin, by our plane-wave PAW DFT code. That relaxed the cell's atoms again at its volume, to 0.003 eV/Å, and found its force constants by perturbation theory, at 500 eV and Γ. They were interpolated to 4×4×4 wavevectors, with the long-ranged forces of the Born charges. A mode's diffusivity sums its couplings to the others by the heat flux, and we gave that sum's delta function a Gaussian's standard deviation of 1.2 meV, which is four spacings of the lower half of the modes. The modes have Bose–Einstein statistics, and the structure is frozen at every temperature. Anharmonicity, the long free paths of sound waves, any electrons' heat and a film's interfaces are left out.", "known_error": "It usually reads low, and it failed its check on films. For about 55 bulk oxide glasses at room temperature, it gave a median 0.8 of the measured value, and 0.65 to 1.1 for eight in ten. About a quarter of those were measured as diffusivities, which we multiplied by our own heat capacities. For 19 oxide and nitride films the median was 0.8 too, but that range was 0.5 to 1.6, and it predicted the changes between one laboratory's films no better than assuming none. In–Zn and In–Ga–Zn oxides read 0.45 to 0.75, and no oxide of Hf or Zr could be checked. Other temperatures are nearly unchecked, and the cold values can be much lower still, as Si₃N₄'s was at 100 K.", "at_300_k_w_per_m_k": 0.993, "along_x_y_and_z_at_300_k_w_per_m_k": [0.971, 1.03, 0.973], "by_temperature_w_per_m_k": {"100 K": 0.462, "150 K": 0.665, "200 K": 0.813, "250 K": 0.918, "300 K": 0.993, "400 K": 1.08, "500 K": 1.14, "600 K": 1.17}}, "dielectric_response": {"method": "Perturbation theory in r²SCAN+rVV10 by our DFT code, on a shifted 2×2×2 mesh, with the ions' part from the harmonic modes at Γ. One soft mode can dominate that part in a cell.", "known_error": "These weren't themselves checked against measurements. In 356 oxide cells both constants were a median 2% above those of a method in VASP, whose static constant erred by about 25% against measured oxides. That one was 1.6 to 1.8 times too high for five of nine films with much La or Zr, and only 0.4 to 0.6 of the four highest measured constants, those of Nb₂O₅, SrTa₂O₆, LaLuO₃ and a bismuth borate.", "electronic_dielectric_constant": 4.79, "static_dielectric_constant": 23.8, "mean_born_charges_e": {"O": -2.62, "Ta": 6.39, "Zr": 5.29}}, "run_times": ["r²SCAN+rVV10 relaxation, perturbation theory with a field and Allen–Feldman sums in our DFT code (97 atoms): 608 s on 16 vCPUs (AMD EPYC)."]}